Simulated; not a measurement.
{"formula": "LiPF6", "space_group": "R-3", "property": "Seebeck coefficient against doping and temperature", "of": {"carriers": "electrons"}, "method": {"name": "Boltzmann equation at a constant relaxation time, on HSE06's bands with spin–orbit coupling, as our own script fitted them to its levels and r²SCAN's", "program": "The DFT code and BoltzTraP2 26.3.1", "known_error": "In our only tests with gaps over 1 eV in r²SCAN, on three oxides and TiCoSb, whose gaps reach 2.2 eV, it fell short of all 14 measured coefficients, typically by a third."}, "notes": ["BoltzTraP2 interpolated the bands from 109 k-points that symmetry leaves distinct, and misses further points near the edges by about 1 meV.", "Each mass is that of one parabolic band with as many electrons and the same conductivity or Seebeck coefficient.", "The values without an axis are for grains of all orientations side by side.", "While one sign of carrier conducts, the coefficient depends on how the relaxation time changes with energy, and not on its length. The second set of values has scattering in proportion to the density of states, which in doped crystals missed measurements by more, nearly always falling short, and sometimes had the wrong sign.", "The highest power factor is sought among the dopings of 10¹⁷ to 10²¹ per cm³ that give the coefficient the carriers' own sign, and leave the Fermi level within 0.5 eV of the gap.", "Doping only moves the Fermi level in the static crystal's bands, which is crude at 10²¹ per cm³. Phonon drag and polarons are left out, and whether the crystal can be so doped or so heated isn't calculated.", "The remaining notes are on the crystal's structure and ground state.", "The gap of a halide in r²SCAN is typically 25 to 35% too narrow, by our tests."], "structure": {"cell": {"a": 4.843, "c": 12.631}, "sites": [["Li", "3a", 0, 0, 0], ["P", "3b", 0, 0, 0.5], ["F", "18f", 0.0418, 0.4189, 0.2405]], "relaxed_in": "r²SCAN", "starting_structure": "a calculated one from the Materials Project"}, "values": {"net_doping_per_cm3": [1e+18, 1e+19, 1e+20, 1e+21], "seebeck_coefficient_microvolt_per_K": {"300 K": [-456, -262, -97, -23], "600 K": [-546, -349, -165, -46], "900 K": [-599, -402, -211, -68]}, "seebeck_coefficient_with_scattering_by_density_of_states_microvolt_per_K": {"300 K": [-406, -216, -68, -11], "600 K": [-498, -302, -124, -23], "900 K": [-550, -352, -166, -36]}, "seebeck_coefficient_by_axis_microvolt_per_K": {"a": {"300 K": [-456, -262, -97, -23], "600 K": [-546, -349, -165, -46], "900 K": [-599, -401, -211, -68]}, "c": {"300 K": [-456, -262, -98, -24], "600 K": [-546, -349, -165, -47], "900 K": [-600, -402, -212, -69]}}, "conductivity_over_relaxation_time_1e18_per_ohm_m_s": {"300 K": [0.037, 0.37, 3.6, 32], "600 K": [0.036, 0.36, 3.6, 31], "900 K": [0.035, 0.35, 3.5, 31]}, "conductivity_over_relaxation_time_by_axis_1e18_per_ohm_m_s": {"a": {"300 K": [0.037, 0.36, 3.6, 31], "600 K": [0.036, 0.36, 3.5, 31], "900 K": [0.035, 0.35, 3.4, 30]}, "c": {"300 K": [0.038, 0.38, 3.8, 33], "600 K": [0.038, 0.38, 3.7, 33], "900 K": [0.037, 0.37, 3.6, 32]}}, "fermi_level_above_the_conduction_band_bottom_eV": {"300 K": [-0.07, -0.01, 0.1, 0.45], "600 K": [-0.2, -0.08, 0.08, 0.44], "900 K": [-0.35, -0.17, 0.04, 0.43]}, "conductivity_mass_in_electron_masses": {"300 K": [0.76, 0.76, 0.78, 0.89], "600 K": [0.78, 0.78, 0.79, 0.9], "900 K": [0.8, 0.8, 0.81, 0.91]}, "seebeck_mass_in_electron_masses": {"300 K": [0.75, 0.75, 0.75, 0.78], "600 K": [0.75, 0.75, 0.76, 0.78], "900 K": [0.76, 0.76, 0.76, 0.78]}, "highest_power_factor_over_relaxation_time_1e10_W_per_m_K2_s": {"300 K": 3.6, "600 K": 9.9, "900 K": 18}, "doping_at_that_power_factor_per_cm3": {"300 K": 6e+19, "600 K": 2e+20, "900 K": 3e+20}, "seebeck_coefficient_at_that_power_factor_microvolt_per_K": {"300 K": -130, "600 K": -136, "900 K": -134}, "gap_of_these_bands_eV": 10.78}, "ground_state": {"method": "r²SCAN", "program": "dft", "energy_above_hull_meV_per_atom": 0, "magnetic_order": "none"}, "notes_on_the_results": {"notes": ["The bands are r²SCAN's, corrected by a fit to HSE06's own levels at 62 k-points. Near the edges the fit misses a point that is left out of it by about 1 meV, on average.", "The bands have a gap of 10.78 eV, against a gap of 9.23 eV in r²SCAN with spin–orbit coupling.", "Within 0.3 eV of their bottom, the conduction bands have minima at Γ (one valley)."]}, "run_times": {"this_property": ["r²SCAN+SOC single point with band energies, 2 runs (8 atoms, 5×5×5 k-mesh): 6 s (bands at 78 k-points) and 7 s (bands at 52 k-points) on 16 vCPUs (Intel Xeon).", "r²SCAN+SOC single point with band energies, 2 runs (8 atoms, 5×5×5 k-mesh): 14 s (bands at 3 k-points) and 19 s (bands at 14 k-points) on 4 vCPUs (Intel Xeon).", "Gaussian-process model of a hybrid's correction to the bands, 3 runs: 1 to 2 s each on 4 vCPUs (AMD EPYC), summing to 5 s.", "HSE06+SOC single point with band energies, 2 runs (8 atoms, 4×4×4 k-mesh, light settings): 77 s (bands at 20 k-points) and 83 s (bands at 28 k-points) on 16 vCPUs (Intel Xeon).", "BoltzTraP2, band interpolation and Boltzmann transport (8 atoms, 9 bands, 109 irreducible k-points): 12 s on 4 vCPUs (AMD EPYC).", "BoltzTraP2, band interpolation and search for valleys (8 atoms, 9 bands, 109 irreducible k-points): 5 s on 4 vCPUs (AMD EPYC).", "Together these used 50 vCPU-minutes."]}}